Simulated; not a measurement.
{"formula": "ZnAs2", "space_group": "P2_1/c", "property": "surface energy and band edges", "of": {"face": "(0 0 1)", "termination": "2 As, with ZnAs at 0.32 Å beneath it as cut"}, "method": {"name": "r²SCAN on a slab, with HSE06 for the band edges that are marked so", "program": "dft", "known_error": "In our tests on ten faces, ionisation energies were on average 0.4 eV off in HSE06 and 0.8 in r²SCAN, and up to 1.1 and 1.7 too low (MgO), and seven faces' affinities 0.3 and 0.4 eV off on average, and up to 0.9 and 1.2; the surface energy is untested."}, "notes": ["The band edges are the crystal's own, and leave out the face's states in the gap.", "The cut breaks 5.6 Zn–As (2.42 to 2.50 Å) and 2.8 As–As (2.45 Å) bonds per nm², for the two new faces together.", "The slab is bare and stoichiometric. A learned potential (PET-OMat) chose its cut and starting positions, from which r²SCAN relaxed it, with its middle held. A reconstruction may have been missed."], "values": {"surface_energy_J_per_m2": 0.66, "ionisation_energy_eV": 5.09, "electron_affinity_eV": 4.57, "ionisation_energy_hse06_eV": 5.24, "electron_affinity_hse06_eV": 4.33, "gap_at_face_eV": 0.22, "empty_surface_states_below_conduction_bottom_eV": 0.29, "tensile_surface_stress_averaged_over_directions_N_per_m": -0.3, "outer_atoms_move_out_from_slab_middle_A": {"As": {"least": -0.24, "greatest": -0.01}}}, "structure": {"cell": {"a": 9.274, "b": 7.69, "c": 8.015, "beta": 102.48}, "sites": [["Zn", "4e", 0.0817, 0.2493, 0.3946], ["Zn", "4e", 0.3888, 0.6002, 0.2232], ["As", "4e", 0.067, 0.7442, 0.8924], ["As", "4e", 0.2377, 0.5127, 0.4329], ["As", "4e", 0.2434, 0.5082, 0.9364], ["As", "4e", 0.3852, 0.5759, 0.7194]], "relaxed_in": "r²SCAN", "starting_structure": "a measured one from the Crystallography Open Database", "slab": {"atoms": 72, "thickness_A": 23.5, "surface_cell": {"a": 7.69, "b": 9.27, "gamma": 90.0}}}, "ground_state": {"method": "r²SCAN", "program": "dft", "energy_above_hull_meV_per_atom": 0, "magnetic_order": "none"}, "notes_on_the_results": {"notes": ["Another cut of this face gives 0.59 J/m².", "The remaining notes are on the crystal's structure and ground state.", "At its size, the gap in r²SCAN is typically 20 to 40% too narrow, by our tests, and can be under half the real one."]}, "run_times": {"this_property": ["The learned potential PET-OMat, first guess at the structure, which DFT may not use (24 atoms): 9 s on 4 vCPUs (AMD EPYC).", "The learned potential PET-OMat, screening and relaxations of candidate slabs, 4 runs: from 1.8 min (at most 128 atoms, 1 face) to 6.9 min (at most 128 atoms, 14 faces) on 16 vCPUs (AMD EPYC), summing to 13 min.", "r²SCAN relaxation in a fixed cell, 8 runs (cell with vacuum): from 26 s (48 atoms, 9 k-points, 4 steps) to 1.9 min (72 atoms, 9 k-points, 6 steps) on 16 vCPUs, summing to 7.5 min.", "r²SCAN single point, 15 runs: from 19 s (48 atoms, 6 k-points, cell with vacuum) to 2.3 min (72 atoms, 16 k-points, cell with vacuum) on 16 vCPUs (AMD EPYC), summing to 11 min.", "r²SCAN single point with band energies, 4 runs (72 atoms, cell with vacuum): from 1.9 min (16 k-points, bands at 16 k-points) to 3.1 min (16 k-points, bands at 14 k-points) on 16 vCPUs, summing to 9.5 min.", "r²SCAN single point with band energies, 2 runs (24 atoms, bands at 1 k-point): 19 s (30 k-points) and 23 s (36 k-points) on 4 vCPUs (AMD EPYC).", "HSE06 single point with band energies (24 atoms, 30 k-points, bands at 2 k-points): 48 s on 32 vCPUs (AMD EPYC).", "HSE06 single point, unfinished (48 atoms, 6 k-points, cell with vacuum): 6.0 h on 16 vCPUs (AMD EPYC).", "HSE06 single point, 3 runs (48 atoms, cell with vacuum): from 19 min (4 k-points) to 31 min (6 k-points) on 32 vCPUs (AMD EPYC), summing to 80 min.", "Together these used 150 vCPU-hours.", "These runs were for 4 cuts of its faces together."]}}